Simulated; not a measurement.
{"step": "HfHCpCl2* → HfHCl2* + (Cp)*", "abbreviations": {"Cp": "cyclopentadienyl, C5H5"}, "face": "HfN(100)", "about": "Part of a network of reactions for the thermal atomic layer deposition of HfN on itself. The slab was cut from the crystal at rev-vdW-DF2's lattice (a = 4.529 Å), and is 6.9 Å thick, with its lowest 50% of atoms held and Hf and N outermost. In rev-vdW-DF2 it had the lowest surface energy of 6 endings with the film's own formula, of 6 low-index faces that aren't polar, each in its smallest cell. In rev-vdW-DF2's tests of this slab with Cl, CO and an adatom, a finer k-mesh than the energies' moved an energy of adsorption by up to 0.02 eV (1.1%), a wider cell (where the site was the same) by 0.01 eV (0.6%), and more held layers by 0.07 eV (3.0%), where the percentages are of those energies' mean size. Its low work function can bring the program's warning of density in the vacuum, but 7.5 Å more vacuum moved the energies of NH₃, NH₂ and Br by at most 0.001 eV (0.1% of their binding). Vibrations are taken on a rigid slab, so by the reduced mass the stretch of a bond to one of its N, other than H's, can be a quarter or more too low.", "method": "Plane-wave PAW DFT in our DFT code. rev-vdW-DF2 made the structures and vibrations, from starts that learned potentials proposed, and r²SCAN+rVV10, optB88-vdW and RPBE are single points on those structures. optB88-vdW is close kin to rev-vdW-DF2, so their agreement shows little, and RPBE has no dispersion, so it binds large fragments too weakly. A star marks what is adsorbed. Each fragment is alone in its cell on a clean face, where a film that grows is crowded and rough. Energies are electronic, with no zero-point energy unless they say so. The slab is Hf40N40, with its lowest 40 atoms held, in a cell of 1.03 nm² by 25 Å, with a dipole correction. Its k-mesh is 2×2 shifted for structures and 3×3 for energies, which are extrapolated from a Gaussian smearing of 0.2 eV. Each energy had a search for lower electronic states. rev-vdW-DF2's also tested for a magnet, and the other methods have spin only where it found one. Wavenumbers are with the slab held still, so by the reduced mass the stretch of a bond to one of its atoms is too low, by up to about half where that atom is much the lighter. Reactants and products are each at their lowest found, and apart, from runs that aren't among those timed here. Atoms count as bonded within 1.22 times the sum of their covalent radii plus 0.1 Å, and hollows of different stacking aren't told apart.", "search": "The learned potential PET-MAD began 64 scans, and refined the lowest, which it also tried at 24 other places. Another learned potential climbed from 32 copies of the lowest tops. DFT tried 2 of the lowest paths, and a lower one may exist. Moves between sites and conformers are taken to be faster than the step. One calculator jumped between all these structures, which is the likely cause of any warning on its trajectory's energy.", "known_errors": ["Against 15 barriers of small molecules on Ru, Rh, Ir and NiAl, derived from measurements (three are those of functionals that match molecular beams, one of them RPBE), the mean absolute error was 0.41 eV (46% of the mean size) in rev-vdW-DF2, 0.50 (55%) in r²SCAN+rVV10, 0.35 (39%) in optB88-vdW and 0.16 (18%) in RPBE. On average rev-vdW-DF2 put the 7 from the gas 0.56 eV (77%) too low, the 5 splittings on the surface 0.29 eV (31%) too low and the 3 recombinations 0.28 eV (22%) too high. In rev-vdW-DF2, 29 differences between them of over 0.2 eV (0.87 on average) were 58% off, and 86% had the right sign. So rev-vdW-DF2 missed our pass mark (0.2 eV and 25%, with differences under 50% off and 85% right in sign). RPBE met it. Trends between faces are barely tested. No measured case had a halogen, a precursor or a large ligand, or was on Mo or a silicide.", "In all 26 whole reactions that were checked against tabulated enthalpies (of metal halides, carbonyls and RuO₄), all four methods put the way from the gaseous precursor to the film too far uphill, by a mean 1.6 to 1.9 eV a molecule (47% to 57% of the mean size). Their spread doesn't show this error, and how it's shared among the steps is unknown.", "A random 162 steps were searched again on PET-MAD alone, about three times as hard and from another seed. In rev-vdW-DF2 its top was over 0.1 eV lower (about 14% of a typical barrier) in 24, and that much higher in 11. Only 10 of the lower ones were converged saddles that lead to the products, and those were at most 0.5 eV lower.", "As a test of the program alone, VASP made r²SCAN+rVV10 single points on the same structures for 1099 steps of smaller fragments without spin. Its barriers differed from our DFT code's by a mean 0.004 eV (0.6% of their mean size), and by at most 0.03."], "outcome": "The top is a saddle that was converged on DFT's forces, with a negative curvature along its mode. DFT relaxations from its two sides gave the structures before and after it. Those could stop at 0.05 eV/Å, so either may be a shelf and no true minimum. It's the highest point of a path of several stages, not all of which DFT followed. The reactants are still whole on both sides of this saddle, so it only changes how they're bound. A further search went on from there towards the products, and its top lies 0.34 eV lower in rev-vdW-DF2.", "top_above_the_reactants_eV": {"r²SCAN+rVV10": 1.47, "optB88-vdW": 1.39, "RPBE": 1.56}, "reaction_energy_eV": {"rev-vdW-DF2": 0.75, "r²SCAN+rVV10": 0.71, "optB88-vdW": 0.68, "RPBE": 0.86, "range": "0.18 eV, 24% of their mean size (0.07 eV without RPBE)", "signs": "agree"}, "rates": {"about": "By transition-state theory, at kT/h over the highest in free energy of the top and the two sides, with no tunnelling, diffusion or count of equivalent paths. Where two fragments meet, a constant is per site, and is to be multiplied by both coverages. The adsorbate's atoms vibrate harmonically on a rigid slab, with imaginary modes and those under 50 cm⁻¹ raised to that, which understates the entropy of what is loosely bound.", "°C": [200, 300, 400], "forward": {"rev-vdW-DF2_zero_point_change_to_the_top_eV": -0.1, "rev-vdW-DF2_prefactor_over_the_top_at_300_°C_per_s": "9.2e+12", "log10_rate_constant_per_s": {"rev-vdW-DF2": [-1.4, 1.2, 3.0], "r²SCAN+rVV10": [-1.7, 0.9, 2.8], "optB88-vdW": [-0.9, 1.6, 3.3], "RPBE": [-2.7, 0.1, 2.1], "range": [1.8, 1.5, 1.2], "range_without_RPBE": [0.8, 0.7, 0.5]}}, "backward": {"rev-vdW-DF2_zero_point_change_to_the_top_eV": -0.02, "rev-vdW-DF2_prefactor_over_the_top_at_300_°C_per_s": "1.1e+12", "log10_rate_constant_per_s": {"rev-vdW-DF2": [4.9, 6.2, 7.0], "r²SCAN+rVV10": [4.2, 5.6, 6.6], "optB88-vdW": [4.6, 5.9, 6.8], "RPBE": [4.8, 6.1, 7.0], "range": [0.7, 0.6, 0.4], "range_without_RPBE": [0.7, 0.6, 0.4]}}}, "in_rev-vdW-DF2": {"apart": {"HfHCpCl2*": "Hf to 4 Hf and 1 N; Cl to 1 Hf (×2); H to 1 Hf", "HfHCl2*": "Hf to 4 Hf and 1 N; Cl to 1 Hf (×2); H to 1 Hf", "(Cp)*": "C to 1 Hf (×2)"}, "along_the_path": {"before": {"eV_against_the_top_on_the_structures_mesh": -0.51, "parting_Hf1–C6_Å": 2.59, "bonded": "Hf to 4 Hf and 1 N; C to 2 Hf; H to 1 Hf (×2); C to 1 Hf; Cl to 1 Hf (×2)"}, "top": {"eV_against_the_top_on_the_structures_mesh": 0.0, "parting_Hf1–C6_Å": 2.43, "bonded": "Hf to 4 Hf and 1 N; Cl to 1 Hf (×2); H to 1 Hf"}, "after": {"eV_against_the_top_on_the_structures_mesh": -0.91, "parting_Hf1–C6_Å": 2.49, "bonded": "Hf to 4 Hf and 1 N; C to 1 Hf (×3); Cl to 1 Hf (×2); H to 1 Hf"}}, "at_the_top": {"bonds_to_the_slab_Å": {"Hf1–N(s)": [2.12], "Hf1–Hf(s)": [3.0, 3.13, 3.15, 3.28], "Cl12–Hf(s)": [2.6], "Cl13–Hf(s)": [2.6], "H14–Hf(s)": [2.03]}, "own_bonds_Å": {"Hf1–C4": 2.6, "C2–C4": 1.41, "Hf1–C6": 2.43, "C4–C6": 1.45, "C6–C8": 1.45, "C2–C10": 1.41, "C8–C10": 1.41, "Hf1–Cl12": 2.54, "Hf1–Cl13": 2.57, "Hf1–H14": 1.97}, "bader_charge_e": -1.07, "bader_charges_e": {"Hf1": 1.7, "C2": -0.06, "C4": -0.2, "C6": -0.34, "C8": -0.16, "C10": -0.04, "Cl12": -0.71, "Cl13": -0.72}, "work_function_eV": {"clean": 2.87, "with_it": 3.37}, "largest_move_of_a_slab_atom_Å": 0.17, "wavenumbers_cm-1": "89i 48 67 74 88 107 126 141 157 167 173 187 200 242 260 554 577 585 682 718 731 754 809 831 864 959 997 1031 1061 1091 1098 1231 1300 1331 1353 1402 1415 2939 2956 3042 3080 3119", "structure_Å": "Hf1 0.00 0.00 2.11; C2 3.56 -0.81 3.40; H3 4.30 -0.11 3.79; C4 2.16 -0.61 3.41; H5 1.67 0.17 4.01; C6 1.55 -1.75 2.77; H7 0.54 -2.13 3.01; C8 2.62 -2.68 2.46; H9 2.44 -3.76 2.34; C10 3.83 -2.10 2.90; H11 4.81 -2.56 2.84; Cl12 -2.28 1.03 2.57; Cl13 0.88 2.37 2.58; H14 -1.15 -1.60 1.96; Hf(s) -2.23 1.12 -0.02; Hf(s) -1.19 -1.98 -0.03; Hf(s) 0.89 2.12 -0.01; Hf(s) 1.88 -1.01 0.00; N(s) -0.19 0.08 -0.01"}}, "run_times": ["a search for a fragment's poses with the learned potential PET-MAD (94 atoms): 726 s on 16 vCPUs (Intel Xeon).", "a search for a step's saddles with the learned potential PET-MAD, 2 runs (94 atoms): 1,132 to 4,123 s each on 16 vCPUs (AMD EPYC).", "rev-vdW-DF2 search for a saddle and its ends in our DFT code, with the learned potential PET-MAD choosing the steps, 3 runs (94 atoms): 1,283 to 2,012 s each on 16 vCPUs (AMD EPYC, Intel Xeon).", "rev-vdW-DF2 relaxation of a slab in our DFT code (80 atoms): 41 s on 16 vCPUs (AMD EPYC).", "rev-vdW-DF2 single point on a slab in our DFT code, with a search for lower electronic states, 3 runs (80 to 94 atoms): 50 to 1,613 s each on 16 vCPUs (AMD EPYC, Intel Xeon).", "r²SCAN+rVV10 single point on a slab in our DFT code, with a search for lower electronic states, 2 runs (80 to 94 atoms): 185 to 220 s each on 16 vCPUs (AMD EPYC, Intel Xeon).", "optB88-vdW single point on a slab in our DFT code, with a search for lower electronic states, 2 runs (80 to 94 atoms): 68 to 128 s each on 16 vCPUs (AMD EPYC, Intel Xeon).", "RPBE single point on a slab in our DFT code, with a search for lower electronic states, 2 runs (80 to 94 atoms): 60 to 81 s each on 16 vCPUs (AMD EPYC).", "searches for saddles and their ends with a learned potential, and not DFT (94 atoms): 31 s on one shared H100.", "rev-vdW-DF2 force constants of an adsorbate by finite differences in our DFT code, 3 runs (94 atoms): 657 to 2,665 s each on 16 vCPUs (AMD EPYC, Intel Xeon)."]}